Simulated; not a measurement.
{"formula": "Ir2Cd3H12", "space_group": "P1", "property": "refractive index and optical absorption", "method": {"name": "r²SCAN by independent particles, moved to HSE06's gap, without excitons, local fields, phonons or spin–orbit coupling", "program": "dft", "known_error": "In our tests on 54 crystals with direct gaps over 1.2 eV, it missed the refractive index measured below the gap by 3% on average, while Abbe numbers were about a quarter too high, and absorption near the edge was often only half the measured."}, "notes": ["If p, d or f levels of Ir form a band edge, spin–orbit coupling mixes them, which can brighten a weak or forbidden transition, though not one that parity forbids, and can shrink the spread between polarisations.", "If this gap lies between the filled and the empty d levels of Ir, excitations within that shell can absorb light far below it.", "The onsets share the error of HSE06's gap. In our tests on nine compounds of Pd, Pt or Ir without moments, none an oxide, fluoride or chloride, HSE06 missed the measured gap by 0.3 eV on average, either way.", "Coordinates of k are in the reciprocal axes of the conventional cell.", "The remaining notes are on the crystal's structure and ground state.", "The gap in r²SCAN is typically 20 to 30% too narrow, by our tests."], "values": {"refractive_index_at_long_wavelengths": 2.22, "electronic_permittivity": 4.91, "refractive_index_at_589_nm": 2.29, "refractive_index_at_589_nm_by_polarisation": {"at 50° from b": 2.26, "at 36° from c": 2.29, "at 18° from a": 2.32}, "birefringence_at_long_wavelengths": 0.056, "birefringence_at_589_nm": 0.065, "abbe_number": 24, "onset_of_direct_absorption_at_1_per_μm_eV": 4.36, "onset_above_band_gap_eV": 0.8, "onset_of_direct_absorption_at_10_per_μm_eV": 4.84, "direct_absorption_at_589_nm_per_μm": 0, "efficiency_of_an_ideal_solar_cell_0.5_μm_thick_by_direct_absorption_percent": 0.0}, "structure": {"cell": {"a": 4.71, "b": 4.955, "c": 8.784, "alpha": 75.89, "beta": 88.63, "gamma": 60.55}, "sites": [["Ir", "1a", 0, 0, 0], ["Ir", "1a", 0.4747, 0.1172, 0.4865], ["Cd", "1a", 0.1528, 0.7753, 0.473], ["Cd", "1a", 0.3509, 0.3168, 0.1384], ["Cd", "1a", 0.5223, -0.0289, 0.8229], ["H", "1a", 0.0359, 0.2727, 0.8598], ["H", "1a", -0.013, 0.1935, 0.1326], ["H", "1a", 0.1352, 0.227, 0.3766], ["H", "1a", 0.1967, 0.3259, 0.594], ["H", "1a", 0.3937, 0.7603, 0.0652], ["H", "1a", 0.5137, 0.4083, 0.3671], ["H", "1a", 0.5273, 0.7763, 0.6124], ["H", "1a", 0.6145, 0.2887, 0.9332], ["H", "1a", 0.693, 0.8774, 0.3754], ["H", "1a", 0.7706, 0.0929, 0.5956], ["H", "1a", 0.8911, 0.787, 0.1381], ["H", "1a", 1.0322, 0.7889, 0.8725]], "relaxed_in": "r²SCAN", "starting_structure": "a guess, made by putting other elements into another crystal's structure, and relaxing or resizing it with learned potentials"}, "ground_state": {"method": "r²SCAN", "program": "dft", "energy_above_hull_meV_per_atom": 0, "magnetic_order": "none"}, "notes_on_the_results": {"notes": ["Every transition is moved up by 0.71 eV, which makes the least direct gap 4.19 eV, as in HSE06. The band gap in HSE06 is 3.56 eV, and without phonons nothing is absorbed between the two.", "The transition across r²SCAN's least direct gap, at the zone-boundary point k = (0, 0.5, 0), is weak: its Kane energy 2|p|²/m is 0.48 eV, as a mean over polarisations. The first transition at that point whose mean Kane energy is 1 eV or more lies 1.75 eV higher.", "Some polarisation reaches 1 per μm at 4.21 eV, and at 4.61 eV all of them do, a spread of 0.40 eV. The first polarisation lies at 25° from c and the last at 54° from a, 83° apart.", "Up to 11 eV, the mean ε₂, smoothed by 0.1 eV, has a peak of 9.0 at 6.8 eV."]}, "run_times": {"this_property": ["HSE06 single point with band energies (17 atoms, 60 k-points, bands at 4 k-points): 16 s on 16 vCPUs (AMD EPYC).", "r²SCAN single point with independent-particle optics (17 atoms, 108 k-points, 106 bands, k·p interpolation between the k-points): 22 s on 16 vCPUs (AMD EPYC).", "r²SCAN single point with independent-particle optics (17 atoms, 108 k-points, 1 k-point for the optics, 35 empty bands): 11 s on 16 vCPUs (AMD EPYC).", "Together these used 13 vCPU-minutes."]}}